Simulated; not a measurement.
{"formula": "C6H12N2O5S", "space_group": "P-1", "property": "effective masses", "method": {"name": "r²SCAN+rVV10 without spin–orbit coupling or phonons, as the bare bands' conductivity masses, averaged over each edge's carriers at 300 K", "program": "The DFT code and BoltzTraP2 26.3.1"}, "notes": ["A carrier's mass is the harmonic mean over directions.", "The distance to the next band is the least at one k-point, among the states within 0.1 eV of the edge.", "A density-of-states mass gives the effective density of states at 300 K, and can lie under the conductivity mass where a band isn't parabolic.", "Values are capped at 50 mₑ. A heavier mass is only rough, and the interpolation's noise can make it far too light.", "Coordinates of k are in the reciprocal axes of the conventional cell.", "The remaining notes are on the crystal's structure and ground state.", "In a crystal of molecules, the gap in r²SCAN+rVV10 was typically 35 to 45% narrower than by G₀W₀ in our tests."], "caution": "Some of these results are doubtful; see the notes after them.", "structure": {"cell": {"a": 5.215, "b": 6.805, "c": 12.315, "alpha": 80.31, "beta": 83.02, "gamma": 86.24}, "sites": [["C", "2i", 0.056, 0.2565, 0.2662], ["C", "2i", 0.0764, 0.2736, 0.3843], ["C", "2i", 0.0788, 0.2187, 0.0453], ["C", "2i", 0.1314, 0.6801, 0.9046], ["C", "2i", 0.1435, 0.6607, 0.7939], ["C", "2i", 0.2707, 0.1367, 0.1088], ["H", "2i", 0.0924, 0.2033, 0.9586], ["H", "2i", 0.1669, 0.4135, 0.3867], ["H", "2i", 0.1487, 0.7447, 0.4659], ["H", "2i", 0.1677, 0.6849, 0.2032], ["H", "2i", 0.199, 0.1507, 0.4214], ["H", "2i", 0.284, 0.6155, 0.9538], ["H", "2i", 0.2832, 0.844, 0.562], ["H", "2i", 0.2843, 0.5922, 0.569], ["H", "2i", 0.3042, 0.5793, 0.7547], ["H", "2i", 0.3942, 0.0873, 0.2643], ["H", "2i", 0.44, 0.0518, 0.08], ["H", "2i", 0.4539, 0.703, 0.1675], ["O", "2i", 0.0147, 0.2185, 0.6522], ["O", "2i", 0.3032, 0.1641, 0.7944], ["O", "2i", 0.3024, 0.6437, 0.1489], ["O", "2i", 0.4285, 0.3764, 0.6186], ["O", "2i", 0.4192, 0.0199, 0.628], ["N", "2i", 0.1787, 0.7271, 0.5488], ["N", "2i", 0.2534, 0.1568, 0.2159], ["S", "2i", 0.2896, 0.1967, 0.6735]], "relaxed_in": "r²SCAN+rVV10", "starting_structure": "a measured one from the Crystallography Open Database"}, "values": {"electron_mass_mₑ": 2.9, "electron_masses_by_direction_mₑ": {"at 2° from a": 1.3, "at 2° from b": 4.0, "normal to the ab plane": "over 50"}, "electron_density_of_states_mass_mₑ": 3.8, "effective_density_of_conduction_states_at_300_K_per_cm3": 1.9e+20, "conduction_bottom_at": "zone-boundary point k = (0, 0.5, 0)", "distance_to_the_next_conduction_band_eV": 0.16, "hole_mass_mₑ": 40, "hole_masses_by_direction_mₑ": {"at 5° from [110]": 18, "at 22° from [1−10]": "over 50", "at 18° from the normal to the ab plane": "over 50"}, "hole_density_of_states_mass_mₑ": 17, "effective_density_of_valence_states_at_300_K_per_cm3": 1.8e+21, "valence_top_at": "zone-boundary point k = (0, 0.5, 0)", "distance_to_the_next_valence_band_eV": 0.0}, "ground_state": {"method": "r²SCAN+rVV10", "program": "dft", "energy_above_hull_meV_per_atom": 134, "magnetic_order": "none"}, "notes_on_the_results": {"notes": ["Electrons, whose edge lies at the zone-boundary point k = (0, 0.5, 0): 1.30 mₑ at 2° from a, 3.96 at 2° from b and 2600 normal to the ab plane, with a harmonic mean of 2.94. Their density-of-states mass, with all bands and valleys, is 3.79 mₑ. At the edge's own wavevector, the next band lies 0.29 eV higher. Among the states within 0.1 eV of the edge, that vertical distance falls to about 0.16 eV.", "Holes, whose edge lies at the zone-boundary point k = (0, 0.5, 0): 18.0 mₑ at 5° from [110], 72 at 22° from [1−10] and 150 at 18° from the normal to the ab plane, with a harmonic mean of 39.5. Their density-of-states mass, with all bands and valleys, is 17.2 mₑ. At the edge's own wavevector, the next band lies 0.04 eV lower. Among the states within 0.1 eV of the edge, that vertical distance falls to zero."], "on_the_method": {"known_error": "We have no test on crystals of molecules or on bands as narrow as its holes', whose masses depend strongly on the functional, and whose real carriers often hop as small polarons."}}, "run_times": {"this_property": ["r²SCAN+rVV10 single point with band energies, 5 runs (52 atoms, 24 k-points): from 16 s (bands at 64 k-points) to 31 s (bands at 320 k-points) on 16 vCPUs (AMD EPYC), summing to 2.0 min.", "BoltzTraP2, band interpolation and Boltzmann transport (52 atoms, 8 bands, 572 irreducible k-points): 6 s on 4 vCPUs (AMD EPYC).", "Together these used 33 vCPU-minutes."]}}